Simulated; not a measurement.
{"formula": "Tl2SrZrSe4", "space_group": "P2/m", "property": "spin–orbit splittings at the band edges", "method": {"name": "r²SCAN with spin–orbit coupling", "program": "dft", "known_error": "In our tests on 11 semiconductors with no atom heavier than tellurium, r²SCAN's split-off energies were typically 5% under the measured ones (in Carrier and Wei, arXiv:cond-mat/0403409), while its gaps are usually too narrow, and its spin splittings have had only one test against measurement (Sakano et al., arXiv:1205.3005)."}, "notes": ["The bands, and so the gap, were made self-consistent with spin–orbit coupling, with no atom moved.", "The crystal has an inversion, which with time reversal keeps every level twofold, so no band's spins are split.", "Coordinates of k are in the reciprocal axes of the conventional cell."], "caution": "The crystal's structure or ground state is in some doubt; see the notes after the results.", "structure": {"cell": {"a": 7.346, "b": 4.104, "c": 7.926, "beta": 106.73}, "sites": [["Tl", "1a", 0, 0, 0], ["Tl", "1e", 0.5, 0.5, 0], ["Sr", "1f", 0, 0.5, 0.5], ["Zr", "1g", 0.5, 0, 0.5], ["Se", "2m", 0.2725, 0, 0.711], ["Se", "2n", 0.2928, 0.5, 0.2974]], "relaxed_in": "r²SCAN+rVV10", "starting_structure": "a calculated one from the Alexandria database"}, "values": {"r²SCAN_gap_without_the_coupling_eV": 0.25, "r²SCAN_gap_with_the_coupling_eV": 0.22, "valence_top_at": "zone-boundary point k = (0, 0, 0.5)", "conduction_bottom_at": "zone-boundary point k = (0, 0, 0.5)", "valence_spin_splitting_meV": 0, "valence_spin_splitting_coefficient_α_eV_Å": 0, "conduction_spin_splitting_meV": 0, "conduction_spin_splitting_coefficient_α_eV_Å": 0}, "ground_state": {"method": "r²SCAN+rVV10", "program": "dft", "energy_above_hull_meV_per_atom": 55, "magnetic_order": "none"}, "notes_on_the_results": {"notes": ["Without the coupling, neither edge is a threefold level that lies clear of the other bands, so no split-off energy is given.", "The remaining notes are on the crystal's structure and ground state.", "In r²SCAN+rVV10, a gap as narrow as this crystal's is often half the real one, or less."]}, "run_times": {"this_property": ["r²SCAN single point, 2 runs (8 atoms): 8 s (36 k-points) and 17 s (168 k-points) on 4 vCPUs (Intel Xeon).", "r²SCAN single point with band energies (8 atoms, 100 k-points, bands at 182 k-points): 9 s on 16 vCPUs (Intel Xeon).", "r²SCAN single point with band energies (8 atoms, 100 k-points, bands at 18 k-points): 22 s on 4 vCPUs (Intel Xeon).", "r²SCAN+SOC single point with band energies (8 atoms, 72 k-points, with a search for the band edges over many further k-points): 9 s on 16 vCPUs (Intel Xeon).", "Together these used 7.9 vCPU-minutes."]}}